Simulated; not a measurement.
{"formula": "TaNb2MoCo2", "space_group": "Fmm2", "property": "electric field gradients and quadrupole couplings", "method": {"name": "r²SCAN", "program": "dft", "known_error": "In our tests on 74 crystals, 83 quadrupole couplings of various elements lay typically 10% from the measured ones, and within 25% four times in five, though small ones can be far off."}, "notes": ["The gradients are for atoms at rest. Vzz is the tensor's principal value of largest size. A coupling is the size of eQVzz/h, for the isotope's tabulated quadrupole moment Q (Stone, IAEA, INDC(NDS)-0833, 2021).", "Spin–orbit coupling is left out, which can move the gradients at and beside Ta. In our tests it moved some heavy elements' by next to nothing, and Bi's in Bi₂Se₃ by over half.", "The remaining notes are on the crystal's structure and ground state.", "r²SCAN puts the magnetic metals Cr, Fe and Co too low in energy beside many of their compounds, so one that has been made can seem unstable, most of all where that element is among its competing phases."], "caution": "Some of these results are doubtful; see the notes after them.", "values": {"sites": {"Ta": {"Vzz_1e21_V_per_m2": 6.83, "asymmetry": 1.0, "isotope": "181Ta", "quadrupole_coupling_size_MHz": 523, "highest_NQR_line_MHz": 100}, "Nb": {"Vzz_1e21_V_per_m2": 6.04, "asymmetry": 0.68, "Vzz_axis": "along b (towards a neighbouring Nb)", "isotope": "93Nb", "quadrupole_coupling_size_MHz": 46.8, "highest_NQR_line_MHz": 7.5}, "Mo": {"Vzz_1e21_V_per_m2": -1.24, "asymmetry": 0.8, "isotope": "95Mo", "quadrupole_coupling_size_MHz": 0.657, "highest_NQR_line_MHz": 0.18}, "Co": {"Vzz_1e21_V_per_m2": -1.22, "asymmetry": 0.98, "isotope": "59Co", "quadrupole_coupling_size_MHz": 12.4, "highest_NQR_line_MHz": 2.39}}}, "structure": {"cell": {"a": 4.923, "b": 8.554, "c": 8.527}, "sites": [["Ta", "4a", 0, 0, 0], ["Nb", "8c", 0, 0.1602, 0.3413], ["Mo", "4a", 0, 0, 0.6813], ["Co", "8b", 0.25, 0.25, 0.0916]], "relaxed_in": "r²SCAN", "starting_structure": "a calculated one, made by putting other elements into a structure from the Materials Project or the Crystallography Open Database and relaxing it with the learned potential PET-OMat"}, "ground_state": {"method": "r²SCAN", "program": "dft", "energy_above_hull_meV_per_atom": 82, "magnetic_order": "none"}, "notes_on_the_results": {"notes": ["By Löwdin's projections, Nb's d orbitals hold 4.37 electrons, and dxy + dx²−y² − (dxz + dyz)/2 − dz² is −0.03, with z along the axis of Vzz. These counts move charge from anions to cations, so they compare only between sites with like neighbours, and to about 0.03 electron. A positive imbalance makes Vzz more positive, but uneven p orbitals, which aren't counted, often outweigh it.", "At Ta, Mo and Co, a coarser mesh of k-points may change the gradient by up to a quarter, or by 0.04 × 10²¹ V/m² where it is small.", "Where the asymmetry is near 1, Vzz's sign and axis say little."]}, "run_times": {"this_property": ["r²SCAN single point with electric field gradients (6 atoms, 17×17×17 k-mesh): 30 s on 16 vCPUs (AMD EPYC).", "r²SCAN single point with electric field gradients (6 atoms, 13×13×13 k-mesh): 48 s on 4 vCPUs (AMD EPYC).", "r²SCAN single point (6 atoms, 10×10×10 k-mesh): 45 s on 4 vCPUs (AMD EPYC).", "Together these used 14 vCPU-minutes."]}}